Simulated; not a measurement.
{"formula": "CaLaAgS3", "space_group": "Cmcm", "property": "Bader charges", "method": {"name": "r²SCAN, with Bader's analysis of the density", "program": "our DFT code", "known_error": "In our tests on over 100 crystals, our DFT code's and VASP's mean charges of an element differed by 0.01 e in the median, and by about 0.3 e at most, in perchlorates, where our DFT code's match a calculation with all the electrons."}, "notes": ["A Bader charge is not an oxidation state: in a salt it's usually smaller, and in an alloy it also counts how the atoms share the space.", "Our own script averages the atoms' charges, and gives any maximum of the density on a bond between two like atoms of a non-metal or metalloid to those atoms.", "The remaining notes are on the crystal's structure and ground state.", "r²SCAN puts Cu's and Ag's filled d levels too high, so such a compound's gap is typically 0.6 to 1.1 eV too narrow, and can close."], "structure": {"cell": {"a": 4.048, "b": 12.993, "c": 10.908}, "sites": [["Ag", "4c", 0, 0.4826, 0.25], ["Ca", "4c", 0, 0.758, 0.25], ["La", "4a", 0, 0, 0], ["S", "4c", 0, 0.1014, 0.25], ["S", "8f", 0, 0.3555, 0.0776]], "relaxed_in": "r²SCAN", "starting_structure": "a calculated one from the Alexandria database"}, "values": {"mean_charges_e": {"Ag": 0.2, "Ca": 1.57, "La": 1.88, "S": -1.22}, "mean_basin_volumes_Å3": {"Ag": 19.5, "Ca": 14.7, "La": 20.6, "S": 29.6}}, "ground_state": {"method": "r²SCAN", "program": "our DFT code", "energy_above_hull_meV_per_atom": 113, "magnetic_order": "none"}, "run_times": {"this_property": ["Our DFT code, r²SCAN single point with Bader charges (12 atoms, 162 k-points): 30 s on 4 vCPUs (Intel Xeon)."]}}